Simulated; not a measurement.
{"formula": "TlCl", "space_group": "Pm-3m", "property": "relaxed structure and ground state", "method": {"name": "PBE+D3", "program": "dft", "in_general": "The crystal is relaxed with density functional theory in a plane-wave PAW code, using PBE+D3, with spin. That is PBE, a GGA functional, with the D3(BJ) correction for dispersion forces. DFT starts from a learned potential's guess (PET-MAD or PET-OMat) where that lies near the starting structure, and from the starting structure too where the guess goes far. A few collinear magnetic orders are tried wherever a moment survives, and the relaxation keeps the starting symmetry unless such an order lowers it. All this is at 0 K, for perfectly ordered crystals, without zero-point energy, spin–orbit coupling or a Hubbard U.", "caveats": ["Spin–orbit coupling, which is left out, may narrow this gap. In our tests on 202 insulators with thallium, pooled over methods from PBE and r²SCAN to hybrids and G₀W₀, it took 0.15 eV off the gap in the median, and up to 1.0."]}, "caution": "Some of these results are doubtful; see the notes after them.", "structure": {"cell": {"a": 3.917}, "sites": [["Tl", "1a", 0, 0, 0], ["Cl", "1b", 0.5, 0.5, 0.5]], "relaxed_in": "PBE+D3", "starting_structure": "a measured one from the Crystallography Open Database", "before_relaxation": {"space_group": "Pm-3m", "cell": {"a": 3.834}, "sites": [["Tl", "1a", 0, 0, 0], ["Cl", "1b", 0.5, 0.5, 0.5]]}}, "values": {"volume_Å3_per_atom": 30.06, "density_g_per_cm3": 6.62, "formation_energy_eV_per_atom": -1.106, "band_gap_eV": 2.23, "least_direct_gap_eV": 2.23, "magnetic_order": "none"}, "measured": ["Measured at an unlisted temperature: a = 3.834 Å (Wyckoff, Crystal Structures, volume 1, 1963; COD 9008794). That cell is probably in the old kX units, and so may be 0.2% too short. The relaxed volume is 6.6% larger."], "notes_on_the_results": {"notes": ["Relaxed TlCl: space group Pm-3m, 2 atoms in the primitive cell, 30.06 Å³ per atom, 6.62 g/cm³", "Neighbours: Tl has 8 Cl at 3.39 Å [TlCl₈ cube]. Cl has 8 Tl at 3.39 Å. The shortest Tl–Tl distance is 3.92 Å.", "Formation energy: −1.106 eV per atom, from hcp Tl (space group P6_3/mmc) and Cl₂ molecules.", "D3's coefficients for Tl aren't steady in this crystal. As its lengths go from 85% to 102%, their change moves D3's energy by 59 meV per atom, by the program s-dftd3. In our tests of HSE06+D3, crystals in which it moved by over 8 meV per atom typically came out 2% larger in volume than in r²SCAN+rVV10, and others 3% smaller. So this cell and its energy may be false.", "Magnetism: no moments survive from a start with parallel spins.", "Band gap (PBE+D3): 2.23 eV, direct, at X. Spin–orbit coupling, which is left out, may narrow this gap. In our tests on 202 insulators with thallium, pooled over methods from PBE and r²SCAN to hybrids and G₀W₀, it took 0.15 eV off the gap in the median, and up to 1.0."], "on_the_method": {"caveats": ["D3's coefficients for Tl aren't steady in this crystal. As its lengths go from 85% to 102%, their change moves D3's energy by 59 meV per atom, by the program s-dftd3. In our tests of HSE06+D3, crystals in which it moved by over 8 meV per atom typically came out 2% larger in volume than in r²SCAN+rVV10, and others 3% smaller. So this cell and its energy may be false.", "D3's coefficients change steeply with this crystal's size, which may have given it a false cell, energy, modulus or magnetic order."]}}, "run_times": {"this_calculation": ["The learned potential PET-MAD, first guess at the structure, which DFT may not use (2 atoms): 14 s on 4 vCPUs (AMD EPYC).", "PBE+D3 single point (2 atoms, 256 k-points, spin-polarised): 1 s on 4 vCPUs (Intel Xeon).", "PBE+D3 relaxation, 2 runs (2 atoms): 3 s (256 k-points, 8 steps) and 3 s (686 k-points, 4 steps) on 4 vCPUs.", "PBE+D3 single point with band energies, 2 runs (2 atoms, 128 k-points): 1 s (bands at 45 k-points) and 1 s (bands at 4 k-points) on 4 vCPUs.", "s-dftd3, D3 dispersion energies at several volumes (2 atoms): 1 s on 4 vCPUs (AMD EPYC).", "Together these used 96 vCPU-seconds."]}}